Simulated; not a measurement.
{"formula": "Cs2CO3", "space_group": "P2_1/c", "property": "relaxed structure and ground state", "method": {"name": "vdW-DF3-opt2", "program": "VASP 6.6.1", "in_general": "The crystal is relaxed with density functional theory in VASP, a plane-wave PAW code, using vdW-DF3-opt2, a nonlocal van der Waals functional, with spin. DFT starts from a learned potential's guess (PET-MAD or PET-OMat) where that lies near the starting structure, and from the starting structure too where the guess goes far. A few collinear magnetic orders are tried wherever a moment survives, and the relaxation keeps the starting symmetry unless such an order lowers it. All this is at 0 K, for perfectly ordered crystals, without zero-point energy, spin–orbit coupling or a Hubbard U. VASP gives the energies, forces and stresses, and our own optimiser moves the atoms and the cell, with the stress corrected for the finite cutoff."}, "caution": "Some of these results are doubtful; see the notes after them.", "values": {"volume_Å3_per_atom": 20.44, "density_g_per_cm3": 4.41, "formation_energy_eV_per_atom": -1.891, "band_gap_eV": 3.4, "least_direct_gap_eV": 3.42, "magnetic_order": "none"}, "structure": {"cell": {"a": 6.091, "b": 10.152, "c": 8.009, "beta": 97.81}, "sites": [["Cs", "4e", 0.242, 0.2052, 0.4813], ["Cs", "4e", 0.2547, 0.5863, 0.3215], ["C", "4e", 0.2643, 0.5743, 0.7395], ["O", "4e", 0.1256, 0.613, 0.8392], ["O", "4e", 0.242, 0.0415, 0.1685], ["O", "4e", 0.4271, 0.6501, 0.7087]], "relaxed_in": "vdW-DF3-opt2", "starting_structure": "a calculated one from the Materials Project", "before_relaxation": {"space_group": "P2_1/c", "cell": {"a": 6.166, "b": 10.399, "c": 7.989, "beta": 97.02}, "sites": [["Cs", "4e", 0.2385, 0.2163, 0.4773], ["Cs", "4e", 0.2582, 0.5834, 0.3183], ["C", "4e", 0.2542, 0.5803, 0.7367], ["O", "4e", 0.0982, 0.6262, 0.8141], ["O", "4e", 0.2415, 0.0364, 0.1774], ["O", "4e", 0.4234, 0.6504, 0.7154]]}}, "notes_on_the_results": {"notes": ["Relaxed Cs₂CO₃: space group P2_1/c, 24 atoms in the primitive cell, 20.44 Å³ per atom, 4.41 g/cm³", "Neighbours: Cs1 has 7 O (5 at 2.97 to 3.06 and 2 at 3.47 to 3.67 Å) and 1 C at 3.45 Å [1 more C at 3.74 Å]. Cs2 has 9 O (8 at 3.06 to 3.21 and 1 at 3.85 Å), 4 C at 3.34 to 3.53 Å and 2 Cs at 3.81 and 3.88 Å [1 more O at 4.33 Å]. C has 3 O (2 at 1.30 and 1 at 1.31 Å) and 5 Cs at 3.34 to 3.53 Å. O1 has 1 C at 1.30 Å and 6 Cs at 2.97 to 3.85 Å. O2 has 1 C at 1.31 Å and 5 Cs at 2.98 to 3.09 Å. O3 has 1 C at 1.30 Å and 5 Cs at 3.03 to 3.20 Å.", "DFT ends in this structure from a learned potential's guess. From the starting structure it ends in a similar one, which isn't clearly lower.", "Formation energy: −1.891 eV per atom, from bcc Cs (space group Im-3m), graphite (space group P6_3/mmc) and O₂ molecules.", "Magnetism: no moments survive from a start with parallel spins.", "Band gap (vdW-DF3-opt2): 3.40 eV, indirect, from a point near k = (0.22, 0, −0.19) to Γ. At their nearest, the two edges' k-points lie 0.26 Å⁻¹ apart. The least direct gap is 3.42 eV, at Γ. Here k is in the reciprocal axes of the conventional cell."]}, "run_times": {"this_calculation": ["The learned potential PET-MAD, first guess at the structure, which DFT may not use (24 atoms): 13 s on 4 vCPUs (Intel Xeon).", "VASP, vdW-DF3-opt2 single point, 4 runs (24 atoms): from 91 s (12 k-points, spin-polarised, light settings) to 4.2 min (40 k-points) on 32 vCPUs, summing to 10 min.", "The learned potential PET-OMat, finite-difference Hessian to precondition DFT's relaxation, 3 runs (24 atoms): 9 to 16 s each on 4 vCPUs, summing to 39 s.", "VASP, vdW-DF3-opt2 relaxation, 3 runs (24 atoms): from 3.4 min (12 k-points, 3 steps) to 20 min (12 k-points, 20 steps) on 32 vCPUs (AMD EPYC), summing to 33 min.", "VASP, vdW-DF3-opt2 single point with band energies (24 atoms, 24 k-points, bands at 91 k-points): 6.6 min on 32 vCPUs (AMD EPYC).", "Together these used 26 vCPU-hours."]}}